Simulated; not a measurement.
{"material": "amorphous SiO₂/largely crystalline HfO₂ with an oxide layer of 50% La and 50% Na", "family": "dipole layers between amorphous silica and largely crystalline hafnia", "design": {"dopant": "Na", "codopant": "La", "share": 50}, "added_cations_1e14_per_cm2": {"La": 3.63, "Na": 3.63}, "method": "Learned potentials made this structure. NEP89 quenched the two films, and PET-MAD relaxed them, and then, with every mass set to 25 u, melted the middle of the stack at 5000 K, held it at 3200 K for 4.5 ps, cooled it to 1400 K in 9 ps and then to 100 K, and relaxed it. r²SCAN at 500 eV (PAW, Γ point, dipole correction) then relaxed it for up to 12 steps, towards 0.12 eV/Å. Atoms tagged 0 stayed where the potentials put them, and those tagged 2 moved as one body. The undoped stacks' and crystalline oxides' values were calculated beforehand in the DFT code, with the same PAW files. A threshold shift is the vacuum step of a blank, which is the same stack with a layer of HfO₂, less this stack's.", "check_against_measurements": "This method missed its check: for six elements, differences between mean shifts were 0.32 V off, where 0.25 was allowed and predicting no change gives 0.44. That supports a large change's direction, and not its size. The other quantities are unchecked. No measured shift was compared for Na.", "limits": "There is no silicon channel, gate metal or fixed charge, and the layer was put at the interface by hand. The potentials have no explicit long-range electrostatics. PET-MAD's energies favour large dipoles more than r²SCAN's do, so it probably exaggerates differences between layers. The slab's free faces can set its gap. The melt's height is fixed by an assumed volume for each oxide, which the added thickness mostly repeats.", "note": "This is one small glass. Its step scatters from glass to glass by 0.6 to 1.2 V, depending on the layer, so only the mean of many is a prediction. A state's shares are as the DFT code divides it among the atoms, and another division would give other shares.", "zero_of_the_shifts": "The blank only adds HfO₂ to HfO₂, which should shift nothing, yet its vacuum step lies 0.26 ± 0.05 V from that of the stack with no layer, for an unknown cause. So the zero of these shifts is unsure by about that much, and those from the blank were mostly more negative than the measured ones.", "threshold_shift_of_all_cells_V": {"mean": -1.167, "standard_error": 0.083, "cells": 125, "mean_from_the_stack_with_no_layer": -0.897}, "r2SCAN": {"vacuum_step_hafnia_less_silica_eV": -1.161, "slab_gap_eV": 4.395, "highest_filled_state_shares": {"O": 0.95, "Si": 0.0, "Hf": 0.04, "Na": 0.0, "La": 0.0}, "lowest_empty_state_shares": {"O": 0.48, "Si": 0.01, "Hf": 0.29, "Na": 0.04, "La": 0.18}, "threshold_shift_V": -0.19, "largest_force_left_eV_per_angstrom": 0.118, "dopants": {"La": {"effective_coordination_number": 4.77, "oxygen_bond_angstrom": 2.383, "share_of_its_oxygens_on_Si": 0.25, "share_of_its_oxygens_on_Hf": 0.75}, "Na": {"effective_coordination_number": 4.75, "oxygen_bond_angstrom": 2.42, "share_of_its_oxygens_on_Si": 0.2, "share_of_its_oxygens_on_Hf": 0.8}}, "Si_O_Si_bridges": 46, "oxygens_on_one_Si": 5, "O_O_bonds": 0}, "structure_from_the_learned_potentials": {"cell_angstrom": [10.5, 10.5, 28.0], "elements": "O O O O Si O O Si O Si O Si O O O O O Si Si O O Si Si Si O Si O O O Si O O O Si Si O O O Si O Si O O Si O Si O O Si O O O O O Si O O O O O O Si O Si Si O O O Si O O Si O O Hf O O O O O Hf O Hf Hf O O O Hf Hf O Hf Hf O O Hf Hf O O O O O O O O O Hf O O Hf Hf O O O O O O O Hf O O O Hf Hf Hf O Hf Hf O O O Hf O O O Hf O O O Hf O Hf O Hf O O Na La O Na La O Na O La O Na O O O La", "tags": "1110101011001110101010100111111101010000011100000000000110011100111100011122121222121121222221111111221212212122121121211121112222122112211121221111111111111111", "positions_angstrom": [[2.494, 5.32, 11.12], [7.656, 8.362, 9.345], [0.128, 10.414, 11.955], [5.884, 2.443, 5.283], [3.337, 0.605, 12.527], [0.564, 1.267, 5.198], [9.238, 2.115, 11.887], [8.22, 1.629, 8.083], [8.802, 6.122, 9.285], [4.131, 5.117, 10.444], [4.979, 0.571, 7.049], [3.121, 4.092, 7.466], [8.233, 10.088, 11.206], [0.657, 9.096, 9.688], [2.532, 10.357, 11.268], [8.508, 2.124, 5.044], [8.135, 7.259, 11.62], [9.2, 8.319, 5.661], [1.478, 7.999, 8.789], [8.0, 7.351, 5.055], [5.657, 1.11, 9.508], [5.835, 0.018, 8.302], [7.503, 8.657, 10.937], [1.862, 1.843, 8.561], [3.276, 1.653, 5.415], [4.393, 7.739, 8.847], [8.601, 2.35, 9.486], [3.341, 4.867, 8.879], [10.498, 6.139, 11.418], [1.044, 5.398, 10.364], [0.235, 3.937, 10.19], [1.052, 6.442, 9.101], [7.012, 6.582, 7.332], [8.94, 6.05, 10.912], [3.934, 6.487, 5.953], [2.962, 8.233, 9.414], [9.583, 1.3, 7.28], [5.411, 6.386, 5.259], [4.66, 1.943, 6.233], [0.157, 7.94, 5.011], [6.974, 6.236, 5.73], [3.879, 9.888, 13.429], [3.183, 1.964, 9.471], [9.309, 3.193, 10.668], [1.915, 0.639, 7.469], [9.534, 1.0, 5.677], [1.792, 3.168, 7.598], [2.84, 7.321, 5.094], [8.152, 7.243, 8.292], [7.395, 0.229, 7.895], [2.162, 9.77, 5.208], [4.149, 7.168, 7.395], [7.429, 4.682, 5.412], [3.195, 5.057, 6.178], [1.643, 8.293, 5.591], [8.737, 0.262, 13.75], [4.854, 6.609, 9.924], [9.048, 9.944, 5.409], [7.467, 2.858, 7.325], [8.437, 4.508, 11.283], [4.962, 3.648, 10.378], [9.123, 0.506, 12.218], [4.41, 3.12, 7.322], [1.981, 0.748, 5.824], [4.586, 2.075, 10.26], [0.806, 1.245, 9.692], [5.325, 9.054, 8.691], [2.473, 1.673, 13.378], [7.337, 3.072, 5.717], [9.196, 7.953, 7.263], [1.437, 8.235, 7.188], [1.051, 10.398, 10.611], [3.143, 5.784, 17.666], [0.152, 6.565, 15.755], [2.144, 0.458, 22.561], [0.391, 6.856, 22.985], [6.402, 2.036, 17.313], [2.147, 9.704, 20.977], [7.231, 8.483, 19.314], [5.644, 9.712, 20.973], [9.143, 0.459, 22.559], [5.644, 7.184, 21.174], [2.088, 9.69, 18.929], [5.644, 0.461, 22.557], [5.574, 7.391, 17.267], [9.548, 3.721, 17.137], [5.644, 1.934, 21.167], [4.284, 5.966, 15.946], [7.395, 8.298, 21.457], [7.394, 4.416, 22.93], [5.643, 5.711, 22.562], [0.395, 3.044, 21.459], [3.895, 4.415, 22.933], [0.677, 5.804, 18.477], [7.293, 7.039, 16.121], [0.212, 1.988, 17.456], [3.844, 3.159, 19.136], [5.449, 10.206, 17.115], [2.832, 7.216, 15.388], [1.801, 3.33, 17.103], [0.394, 4.414, 22.93], [9.144, 7.18, 21.164], [0.674, 3.988, 14.446], [7.397, 6.858, 22.984], [8.308, 5.877, 17.443], [7.395, 3.048, 21.456], [2.144, 7.177, 21.171], [0.506, 8.403, 19.35], [3.893, 8.296, 21.461], [9.409, 4.854, 18.927], [7.394, 9.666, 22.932], [0.392, 9.663, 22.927], [7.649, 3.787, 19.084], [2.144, 1.927, 21.169], [3.674, 8.208, 19.305], [3.825, 0.224, 18.962], [3.892, 6.857, 22.989], [7.373, 3.641, 17.027], [9.145, 1.93, 21.169], [8.366, 8.672, 16.261], [5.617, 6.805, 14.529], [2.199, 4.328, 18.765], [3.893, 3.047, 21.459], [1.539, 7.059, 17.001], [6.0, 4.892, 16.383], [4.546, 1.625, 17.771], [2.143, 5.707, 22.562], [5.643, 4.462, 20.975], [3.893, 1.607, 22.985], [3.895, 9.665, 22.934], [2.312, 2.771, 15.037], [7.393, 1.608, 22.982], [9.141, 9.707, 20.974], [3.614, 4.417, 14.861], [5.391, 8.995, 18.614], [9.145, 4.457, 20.973], [0.394, 1.605, 22.988], [3.666, 1.654, 16.074], [9.665, 4.829, 15.331], [9.198, 0.734, 16.955], [9.144, 5.71, 22.556], [0.349, 3.334, 19.317], [0.395, 8.293, 21.456], [2.146, 4.456, 20.978], [8.011, 3.52, 15.08], [1.914, 5.602, 13.517], [10.234, 9.912, 15.212], [4.797, 5.467, 12.044], [3.617, 9.782, 15.642], [9.134, 9.528, 18.562], [6.036, 8.782, 11.521], [7.136, 0.456, 15.739], [1.574, 9.064, 16.995], [6.451, 4.722, 13.587], [4.493, 1.492, 11.775], [5.645, 5.664, 19.081], [0.923, 1.31, 15.71], [8.191, 6.042, 14.538], [0.725, 0.635, 18.795], [4.448, 7.779, 12.541]]}, "structure_after_r2SCAN": {"cell_angstrom": [10.5, 10.5, 28.0], "elements": "O O O O Si O O Si O Si O Si O O O O O Si Si O O Si Si Si O Si O O O Si O O O Si Si O O O Si O Si O O Si O Si O O Si O O O O O Si O O O O O O Si O Si Si O O O Si O O Si O O Hf O O O O O Hf O Hf Hf O O O Hf Hf O Hf Hf O O Hf Hf O O O O O O O O O Hf O O Hf Hf O O O O O O O Hf O O O Hf Hf Hf O Hf Hf O O O Hf O O O Hf O O O Hf O Hf O Hf O O Na La O Na La O Na O La O Na O O O La", "tags": "1110101011001110101010100111111101010000011100000000000110011100111100011122121222121121222221111111221212212122121121211121112222122112211121221111111111111111", "positions_angstrom": [[2.433, 5.269, 11.034], [7.566, 8.344, 9.295], [0.055, 10.381, 11.875], [5.884, 2.443, 5.283], [3.256, 0.542, 12.354], [0.564, 1.267, 5.198], [9.222, 2.135, 11.844], [8.22, 1.629, 8.083], [8.802, 6.141, 9.292], [4.076, 5.111, 10.393], [4.979, 0.571, 7.049], [3.121, 4.092, 7.466], [8.208, 10.176, 10.949], [0.582, 9.063, 9.628], [2.498, 10.278, 11.092], [8.508, 2.124, 5.044], [8.24, 7.39, 11.584], [9.2, 8.319, 5.661], [1.44, 7.969, 8.774], [8.0, 7.351, 5.055], [5.667, 1.136, 9.483], [5.835, 0.018, 8.302], [7.497, 8.711, 10.874], [1.862, 1.843, 8.561], [3.276, 1.653, 5.415], [4.365, 7.743, 8.847], [8.558, 2.366, 9.478], [3.359, 4.882, 8.844], [10.493, 6.125, 11.408], [0.988, 5.38, 10.311], [0.178, 3.937, 10.134], [0.999, 6.415, 9.048], [7.012, 6.582, 7.332], [8.926, 6.089, 10.92], [3.934, 6.487, 5.953], [2.916, 8.171, 9.419], [9.583, 1.3, 7.28], [5.411, 6.386, 5.259], [4.66, 1.943, 6.233], [0.157, 7.94, 5.011], [6.974, 6.236, 5.73], [3.745, 9.844, 13.299], [3.17, 1.978, 9.475], [9.262, 3.225, 10.644], [1.915, 0.639, 7.469], [9.534, 1.0, 5.677], [1.792, 3.168, 7.598], [2.84, 7.321, 5.094], [8.152, 7.243, 8.292], [7.395, 0.229, 7.895], [2.162, 9.77, 5.208], [4.149, 7.168, 7.395], [7.429, 4.682, 5.412], [3.195, 5.057, 6.178], [1.643, 8.293, 5.591], [8.51, 0.153, 13.511], [4.846, 6.606, 9.9], [9.048, 9.944, 5.409], [7.467, 2.858, 7.325], [8.395, 4.543, 11.258], [4.951, 3.643, 10.383], [9.046, 0.52, 12.061], [4.41, 3.12, 7.322], [1.981, 0.748, 5.824], [4.584, 2.07, 10.236], [0.771, 1.247, 9.652], [5.252, 9.087, 8.709], [2.27, 1.613, 13.015], [7.337, 3.072, 5.717], [9.196, 7.953, 7.263], [1.437, 8.235, 7.188], [0.986, 10.373, 10.531], [2.831, 5.451, 17.347], [-0.071, 6.283, 15.464], [1.781, 0.045, 22.138], [0.029, 6.444, 22.562], [6.125, 1.68, 16.866], [1.785, 9.292, 20.553], [6.908, 8.115, 18.916], [5.282, 9.299, 20.55], [8.78, 0.046, 22.136], [5.282, 6.772, 20.751], [1.738, 9.417, 18.533], [5.281, 0.049, 22.134], [5.288, 6.991, 16.994], [9.243, 3.361, 16.749], [5.281, 1.522, 20.744], [4.006, 5.734, 15.68], [7.032, 7.886, 21.034], [7.032, 4.003, 22.507], [5.281, 5.298, 22.138], [0.033, 2.631, 21.036], [3.533, 4.003, 22.51], [0.35, 5.444, 18.144], [7.013, 6.754, 15.769], [-0.091, 1.64, 17.05], [3.512, 2.782, 18.742], [5.161, 9.845, 16.766], [2.58, 6.997, 15.136], [1.46, 3.038, 16.726], [0.032, 4.001, 22.507], [8.782, 6.767, 20.741], [0.403, 3.777, 14.123], [7.035, 6.446, 22.56], [8.055, 5.517, 17.011], [7.032, 2.636, 21.033], [1.782, 6.764, 20.747], [0.187, 8.019, 18.88], [3.53, 7.884, 21.037], [9.088, 4.482, 18.532], [7.032, 9.254, 22.508], [0.03, 9.251, 22.504], [7.287, 3.463, 18.655], [1.782, 1.514, 20.746], [3.287, 7.861, 18.874], [3.482, -0.112, 18.543], [3.529, 6.444, 22.566], [7.082, 3.287, 16.601], [8.783, 1.517, 20.746], [8.087, 8.378, 15.879], [5.397, 6.65, 14.334], [1.874, 3.983, 18.391], [3.531, 2.635, 21.035], [1.237, 6.786, 16.777], [5.723, 4.552, 15.945], [4.285, 1.292, 17.4], [1.781, 5.295, 22.139], [5.281, 4.05, 20.552], [3.531, 1.194, 22.562], [3.533, 9.253, 22.511], [2.034, 2.59, 14.719], [7.03, 1.196, 22.559], [8.779, 9.295, 20.55], [3.329, 4.203, 14.556], [5.048, 8.629, 18.254], [8.782, 4.044, 20.549], [0.031, 1.193, 22.565], [3.406, 1.436, 15.729], [9.38, 4.574, 15.009], [8.901, 0.429, 16.547], [8.781, 5.297, 22.133], [0.01, 2.963, 18.915], [0.032, 7.881, 21.033], [1.784, 4.043, 20.554], [7.762, 3.227, 14.669], [1.668, 5.511, 13.374], [10.002, 9.58, 14.823], [4.652, 5.45, 11.968], [3.202, 9.569, 15.404], [8.793, 9.215, 18.148], [6.065, 8.802, 11.532], [6.854, 0.094, 15.315], [1.238, 8.807, 16.615], [6.156, 4.398, 13.347], [4.492, 1.434, 11.732], [5.411, 5.256, 18.683], [0.702, 0.975, 15.334], [7.937, 5.785, 14.194], [0.344, 0.313, 18.451], [4.397, 7.756, 12.451]]}, "run_times": ["melt and quench of 2 cells with the learned potential PET-MAD, 64 runs (160 atoms): 2,275 to 6,032 s each on 4 vCPUs (AMD EPYC, Intel Xeon).", "r²SCAN relaxation, 125 runs (160 atoms): 146 to 963 s each on 16 vCPUs (AMD EPYC, Intel Xeon).", "HSE06 single point, 4 runs (160 atoms): 442 to 851 s each on 16 vCPUs (AMD EPYC, Intel Xeon)."]}